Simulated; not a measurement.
{"formula": "SrYMnSe4", "space_group": "P2_1/m", "property": "orbital make-up of the electronic states", "method": {"name": "r²SCAN+rVV10, with Löwdin's projections of the states", "program": "our DFT code", "known_error": "In our tests on 61 crystals, our DFT code and VASP agreed within 0.05 eV on a centre and 1 point on a share nine times in ten, but another choice of orbitals often changes a share by 10 to 60% of itself, and typically moves a centre by 0.1 eV, or by 0.3 for an early metal's d and 0.7 for a metal's p."}, "notes": ["Our DFT code projects the states on free atoms' orbitals, made orthogonal by Löwdin's method, and our own script averages over energy, so counts and shares are approximate.", "A shell's centre is the mean energy of the middle 80% of its filled states, over all its element's atoms, and its marks are the means around their 10% and 90% points. Its count includes its share of the bonds, so a formally empty shell has one too.", "Energies are from the valence-band top, and states are counted down to −12 eV, or −17 for Y 4d and Se 4p. A shell may have gaps between its marks, so its centre is a mean and needn't be a level. Weight in a distant band can pull a mark far out, and the centre too.", "The shares of the highest filled and the lowest empty state are means over any states that are degenerate with them. Those within 0.3 eV can differ, since a flatter band nearby can outweigh that state.", "The rest of the states lies in shells that aren't named, such as most elements' outer s, or in no orbital, as between the atoms. Most metals' empty p shells aren't projected on, so their neighbours' counts and shares take in part of that weight.", "The empty d shell of Sr is projected on for the shares, and not for the counts.", "The d shells of Sr and Y are wide enough to take in part of the neighbours' states, so their weight in the filled states can be too high.", "These states are calculated without spin–orbit coupling, which would split Se 4p.", "The remaining notes are on the crystal's structure and ground state.", "Without a U, the gap in r²SCAN+rVV10 of a compound with moments on an open d shell can be several times too narrow.", "r²SCAN+rVV10 can choose the wrong magnetic order, or give one to a crystal that really has none."], "caution": "The crystal's structure or ground state is in some doubt; see the notes after the results.", "values": {"filled_shells": {"Y 4d": {"electrons_per_atom": 1.8, "centre_eV": null, "lower_mark_eV": null, "upper_mark_eV": -0.9}, "Mn 3d": {"electrons_per_atom": 5.4, "centre_eV": -2.76, "lower_mark_eV": -4.1, "upper_mark_eV": -0.7}, "Se 4p": {"electrons_per_atom": 4.8, "centre_eV": -2.53, "lower_mark_eV": -4.4, "upper_mark_eV": -0.8}}, "shares_within_0.3_eV_of_the_valence_band_top_percent": {"Se 4p": 71, "Mn 3d": 18, "Y 4d": 4, "Sr 4d": 2, "the rest": 4}, "shares_within_0.3_eV_of_the_conduction_band_bottom_percent": {"Se 4p": 69, "Mn 3d": 19, "Y 4d": 4, "Sr 4d": 1, "the rest": 6}, "shares_of_the_highest_filled_state_percent": {"Se 4p": 73, "Mn 3d": 12, "Y 4d": 6, "Sr 4d": 2, "the rest": 7}, "shares_of_the_lowest_empty_state_percent": {"Se 4p": 67, "Mn 3d": 20, "Y 4d": 4, "Sr 4d": 2, "the rest": 7}}, "structure": {"cell": {"a": 7.082, "b": 6.057, "c": 8.599, "beta": 107.59}, "sites": [["Sr", "2e", 0.2387, 0.25, 0.4406], ["Y", "2e", 0.2404, 0.25, 0.9348], ["Mn", "2e", 0.7467, 0.25, 0.8164], ["Se", "2e", 0.9329, 0.25, 0.6232], ["Se", "2e", 0.9392, 0.25, 0.1011], ["Se", "4f", 0.4783, 0.5126, 0.7686]], "relaxed_in": "r²SCAN+rVV10", "starting_structure": "a calculated one from the Alexandria database"}, "ground_state": {"method": "r²SCAN+rVV10", "program": "our DFT code", "energy_above_hull_meV_per_atom": 102, "magnetic_order": "antiferromagnetic"}, "notes_on_the_results": {"notes": ["Part of Y 4d lies far down, among the s bands, which pull its lower mark down to −11.2 eV, and can pull its centre too, which comes out at −3.27 eV, so neither is given as a value.", "The remaining notes are on the crystal's structure and ground state.", "In its magnetic order, a distortion shifts atoms by up to 0.02 Å, which is averaged out in the structure that is given."]}, "run_times": {"this_property": ["Our DFT code, r²SCAN+rVV10 single point with density of states, 2 runs (28 atoms, 4×4×4 k-mesh, 252-point k-mesh for the density of states, spin-polarised): 6.1 to 8.3 min each on 16 vCPUs (AMD EPYC).", "Of these, the runs added for the analysis of the shells (methods run: r²SCAN+rVV10) used 2.2 vCPU-hours.", "Of these, the runs added for the analysis of the band edges (methods run: r²SCAN+rVV10) used 98 vCPU-minutes.", "A calculation may also rest on runs that weren't added for it."]}}